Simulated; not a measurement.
{"material": "amorphous SiO₂/largely crystalline HfO₂ with an oxide layer of 75% Y and 25% W", "family": "dipole layers between amorphous silica and largely crystalline hafnia", "design": {"dopant": "Y", "codopant": "W", "share": 25}, "added_cations_1e14_per_cm2": {"W": 1.81, "Y": 5.44}, "method": "Learned potentials made this structure. NEP89 quenched the two films, and PET-MAD relaxed them, and then, with every mass set to 25 u, melted the middle of the stack at 5000 K, held it at 3200 K for 4.5 ps, cooled it to 1400 K in 9 ps and then to 100 K, and relaxed it. r²SCAN at 500 eV (PAW, Γ point, dipole correction) then relaxed it for up to 12 steps, towards 0.12 eV/Å. Atoms tagged 0 stayed where the potentials put them, and those tagged 2 moved as one body. The undoped stacks' and crystalline oxides' values were calculated beforehand in the DFT code, with the same PAW files. A threshold shift is the vacuum step of a blank, which is the same stack with a layer of HfO₂, less this stack's.", "check_against_measurements": "This method missed its check: for six elements, differences between mean shifts were 0.32 V off, where 0.25 was allowed and predicting no change gives 0.44. That supports a large change's direction, and not its size. The other quantities are unchecked. No measured shift was compared for W. Measured with Y alone, in other stacks: −0.14 V for 0.1 nm of its oxide, and −0.22 V for 0.7 nm (Zheng et al., IEEE Transactions on Electron Devices, 2022).", "limits": "There is no silicon channel, gate metal or fixed charge, and the layer was put at the interface by hand. The potentials have no explicit long-range electrostatics. PET-MAD's energies favour large dipoles more than r²SCAN's do, so it probably exaggerates differences between layers. The slab's free faces can set its gap. The melt's height is fixed by an assumed volume for each oxide, which the added thickness mostly repeats.", "note": "This is one small glass. Its step scatters from glass to glass by 0.6 to 1.2 V, depending on the layer, so only the mean of many is a prediction. A state's shares are as the DFT code divides it among the atoms, and another division would give other shares.", "zero_of_the_shifts": "The blank only adds HfO₂ to HfO₂, which should shift nothing, yet its vacuum step lies 0.26 ± 0.05 V from that of the stack with no layer, for an unknown cause. So the zero of these shifts is unsure by about that much, and those from the blank were mostly more negative than the measured ones.", "threshold_shift_of_all_cells_V": {"mean": -0.401, "standard_error": 0.072, "cells": 128, "mean_from_the_stack_with_no_layer": -0.137}, "r2SCAN": {"vacuum_step_hafnia_less_silica_eV": -1.854, "slab_gap_eV": 3.111, "highest_filled_state_shares": {"Si": 0.03, "O": 0.95, "Hf": 0.0, "Y": 0.02, "W": 0.0}, "lowest_empty_state_shares": {"Si": 0.0, "O": 0.4, "Hf": 0.04, "Y": 0.02, "W": 0.55}, "threshold_shift_V": 0.002, "largest_force_left_eV_per_angstrom": 0.071, "dopants": {"W": {"effective_coordination_number": 4.28, "oxygen_bond_angstrom": 1.827, "share_of_its_oxygens_on_Si": 0.2, "share_of_its_oxygens_on_Hf": 0.3}, "Y": {"effective_coordination_number": 5.29, "oxygen_bond_angstrom": 2.261, "share_of_its_oxygens_on_Si": 0.45, "share_of_its_oxygens_on_Hf": 0.41}}, "Si_O_Si_bridges": 42, "oxygens_on_one_Si": 12, "O_O_bonds": 0}, "structure_from_the_learned_potentials": {"cell_angstrom": [10.5, 10.5, 30.0], "elements": "Si Si Si O O O O O Si O O O O O O O O O Si O Si O O O Si O O O O O Si O Si O O Si Si O Si Si Si O O O Si O O O Si O O Si O Si Si O O O O O O O O Si O O O Si Si O Si Si Hf O O Hf Hf O Hf O O O O O O Hf O Hf O Hf Hf O O Hf Hf O O O O Hf O O Hf O O O O Hf Hf Hf O Hf O O O O O Hf O O O O O Hf O Hf Hf O Hf O O O Hf O Hf O O O O O Hf O O O Y O O W O O W Y Y O O Y O Y O O O O O O O Y O", "tags": "10100011001001011011010010101011010110001111011001101101000110010101100012212221222112122222121212221112112111221111212111212122111122222121112111111111111111111111111", "positions_angstrom": [[3.022, 6.885, 10.413], [5.356, 6.507, 6.095], [3.968, 1.771, 9.69], [4.18, 5.397, 5.934], [1.628, 4.806, 5.862], [1.114, 8.47, 8.029], [3.7, 3.325, 10.164], [1.932, 5.433, 13.702], [8.049, 5.33, 6.307], [6.78, 2.412, 8.76], [2.257, 3.863, 15.778], [6.089, 2.103, 6.243], [2.906, 4.525, 8.158], [2.309, 2.616, 13.449], [0.042, 10.028, 6.23], [6.879, 5.154, 11.718], [1.229, 7.809, 15.133], [6.75, 5.894, 5.502], [2.446, 4.207, 9.642], [6.374, 7.817, 12.666], [1.043, 8.726, 6.437], [5.609, 8.162, 9.921], [2.514, 9.02, 5.878], [9.442, 9.755, 8.563], [0.945, 1.775, 9.642], [4.476, 9.098, 7.781], [2.173, 5.535, 10.546], [7.927, 3.803, 6.815], [1.852, 10.375, 12.658], [8.487, 1.21, 7.012], [8.136, 4.348, 11.17], [2.468, 1.112, 9.824], [0.017, 8.71, 9.187], [9.337, 4.346, 12.318], [3.513, 2.834, 6.221], [2.42, 0.973, 13.804], [6.818, 1.663, 10.229], [0.571, 7.324, 5.776], [4.574, 1.642, 6.594], [4.758, 7.742, 8.615], [2.676, 4.054, 14.209], [10.497, 1.48, 10.869], [5.244, 1.431, 10.635], [7.708, 2.754, 11.115], [0.358, 5.767, 6.216], [1.088, 3.388, 9.63], [0.288, 9.377, 10.698], [5.62, 6.753, 7.678], [9.351, 6.058, 8.741], [4.283, 6.738, 11.503], [8.814, 4.935, 9.804], [4.083, 9.208, 6.2], [2.518, 8.388, 10.701], [9.271, 4.762, 13.865], [9.804, 0.37, 7.434], [9.77, 7.347, 9.587], [4.896, 7.964, 5.476], [0.142, 5.61, 7.836], [4.504, 1.344, 8.199], [7.564, 0.302, 10.598], [9.965, 6.189, 14.105], [0.369, 1.413, 8.139], [4.37, 0.25, 5.777], [0.987, 6.766, 13.911], [9.456, 5.36, 5.48], [1.087, 7.73, 12.619], [3.315, 7.041, 8.782], [1.496, 9.054, 11.765], [5.279, 8.139, 11.51], [8.207, 6.273, 7.627], [3.06, 4.377, 6.535], [7.349, 2.369, 7.224], [0.209, 9.502, 15.393], [9.887, 5.14, 24.468], [6.39, 7.946, 24.523], [8.036, 8.25, 20.572], [1.141, 9.098, 24.092], [9.889, 10.39, 24.469], [8.138, 3.847, 24.097], [2.458, 9.399, 19.853], [1.139, 7.628, 22.702], [1.137, 5.103, 22.51], [2.888, 5.14, 24.464], [0.503, 10.184, 17.423], [6.539, 9.484, 20.698], [2.889, 1.264, 22.993], [0.842, 4.38, 18.625], [8.141, 9.097, 24.097], [6.386, 2.697, 24.524], [6.388, 1.261, 22.999], [1.138, 3.848, 24.092], [8.136, 2.376, 22.71], [5.02, 7.941, 18.926], [2.89, 6.514, 22.994], [9.739, 5.496, 19.404], [4.647, 10.353, 22.511], [6.276, 9.107, 16.402], [2.89, 7.95, 24.519], [4.644, 5.104, 22.512], [4.639, 3.847, 24.094], [2.731, 6.768, 20.779], [9.116, 1.739, 16.355], [1.097, 8.126, 20.553], [8.14, 7.627, 22.708], [8.281, 7.067, 18.793], [6.488, 2.838, 16.112], [8.138, 5.1, 22.513], [4.543, 7.658, 16.833], [9.744, 0.375, 19.03], [1.163, 2.848, 20.43], [4.641, 7.628, 22.705], [9.887, 1.261, 22.996], [4.46, 0.492, 19.279], [6.348, 2.124, 20.925], [3.819, 5.835, 17.622], [8.094, 9.51, 18.485], [8.138, 10.351, 22.514], [2.58, 0.091, 18.128], [6.388, 5.138, 24.471], [9.914, 9.279, 20.295], [1.332, 0.772, 15.058], [9.902, 1.478, 20.877], [1.137, 10.353, 22.51], [8.221, 2.814, 20.458], [9.892, 7.949, 24.52], [4.663, 9.281, 20.332], [4.642, 9.098, 24.094], [1.137, 2.376, 22.702], [2.474, 5.61, 19.11], [2.907, 3.947, 20.158], [2.76, 1.584, 20.929], [7.983, 4.463, 19.238], [6.39, 6.511, 22.997], [4.639, 2.378, 22.704], [9.888, 6.512, 22.995], [6.389, 10.388, 24.472], [2.89, 10.39, 24.462], [9.967, 3.992, 20.736], [2.887, 2.7, 24.518], [6.664, 6.732, 20.892], [4.513, 2.394, 20.171], [8.325, 1.689, 18.899], [9.889, 2.699, 24.521], [0.883, 6.916, 18.938], [5.288, 9.456, 14.078], [3.314, 9.204, 16.984], [9.65, 9.893, 13.87], [8.047, 2.683, 15.257], [7.716, 4.581, 14.444], [4.288, 4.286, 14.323], [7.652, 8.244, 17.252], [0.851, 2.442, 16.575], [6.173, 5.721, 19.06], [0.908, 1.649, 18.817], [9.021, 8.3, 16.171], [5.729, 5.781, 13.354], [7.784, 1.631, 13.887], [4.358, 3.448, 16.641], [4.525, 9.398, 12.118], [5.136, 3.661, 18.751], [9.868, 3.6, 14.889], [3.88, 0.582, 14.305], [6.524, 6.69, 17.055], [3.037, 1.843, 17.3], [9.82, 6.802, 20.939], [9.078, 0.599, 12.051], [4.701, 7.458, 14.874]]}, "structure_after_r2SCAN": {"cell_angstrom": [10.5, 10.5, 30.0], "elements": "Si Si Si O O O O O Si O O O O O O O O O Si O Si O O O Si O O O O O Si O Si O O Si Si O Si Si Si O O O Si O O O Si O O Si O Si Si O O O O O O O O Si O O O Si Si O Si Si Hf O O Hf Hf O Hf O O O O O O Hf O Hf O Hf Hf O O Hf Hf O O O O Hf O O Hf O O O O Hf Hf Hf O Hf O O O O O Hf O O O O O Hf O Hf Hf O Hf O O O Hf O Hf O O O O O Hf O O O Y O O W O O W Y Y O O Y O Y O O O O O O O Y O", "tags": "10100011001001011011010010101011010110001111011001101101000110010101100012212221222112122222121212221112112111221111212111212122111122222121112111111111111111111111111", "positions_angstrom": [[3.015, 6.821, 10.39], [5.356, 6.507, 6.095], [3.94, 1.738, 9.684], [4.18, 5.397, 5.934], [1.628, 4.806, 5.862], [1.114, 8.47, 8.029], [3.666, 3.288, 10.159], [1.723, 5.2, 13.527], [8.049, 5.33, 6.307], [6.78, 2.412, 8.76], [2.184, 3.533, 15.53], [6.089, 2.103, 6.243], [2.906, 4.525, 8.158], [2.061, 2.412, 13.229], [0.042, 10.028, 6.23], [6.847, 5.194, 11.72], [1.128, 7.467, 15.098], [6.75, 5.894, 5.502], [2.426, 4.17, 9.622], [6.321, 7.828, 12.659], [1.043, 8.726, 6.437], [5.713, 8.093, 9.862], [2.514, 9.02, 5.878], [9.442, 9.755, 8.563], [0.93, 1.754, 9.645], [4.476, 9.098, 7.781], [2.171, 5.481, 10.546], [7.927, 3.803, 6.815], [1.9, 10.096, 12.744], [8.487, 1.21, 7.012], [8.057, 4.344, 11.114], [2.444, 1.075, 9.816], [0.017, 8.71, 9.187], [9.286, 4.298, 12.22], [3.513, 2.834, 6.221], [2.229, 0.852, 13.783], [6.763, 1.66, 10.207], [0.571, 7.324, 5.776], [4.574, 1.642, 6.594], [4.758, 7.742, 8.615], [2.522, 3.849, 13.959], [10.486, 1.434, 10.869], [5.204, 1.426, 10.645], [7.601, 2.769, 11.088], [0.358, 5.767, 6.216], [1.063, 3.365, 9.626], [0.227, 9.338, 10.73], [5.62, 6.753, 7.678], [9.351, 6.058, 8.741], [4.307, 6.718, 11.427], [8.768, 4.937, 9.773], [4.083, 9.208, 6.2], [2.386, 8.239, 10.771], [9.113, 4.522, 13.781], [9.804, 0.37, 7.434], [9.772, 7.346, 9.589], [4.896, 7.964, 5.476], [0.142, 5.61, 7.836], [4.504, 1.344, 8.199], [7.489, 0.268, 10.461], [9.798, 5.916, 14.185], [0.369, 1.413, 8.139], [4.37, 0.25, 5.777], [0.794, 6.502, 13.842], [9.456, 5.36, 5.48], [0.82, 7.526, 12.592], [3.315, 7.041, 8.782], [1.35, 8.855, 11.826], [5.317, 8.105, 11.419], [8.207, 6.273, 7.627], [3.06, 4.377, 6.535], [7.349, 2.369, 7.224], [0.086, 9.201, 15.235], [9.268, 4.747, 23.816], [5.772, 7.554, 23.872], [7.444, 7.838, 19.914], [0.522, 8.705, 23.441], [9.27, 9.997, 23.818], [7.519, 3.455, 23.446], [1.986, 8.927, 19.467], [0.52, 7.235, 22.05], [0.519, 4.711, 21.858], [2.269, 4.748, 23.812], [0.02, 9.616, 17.236], [5.997, 9.07, 20.291], [2.27, 0.872, 22.342], [0.248, 4.019, 17.912], [7.522, 8.704, 23.445], [5.767, 2.305, 23.873], [5.769, 0.868, 22.347], [0.52, 3.455, 23.44], [7.518, 1.984, 22.059], [4.83, 7.754, 18.195], [2.271, 6.121, 22.342], [9.134, 5.123, 18.715], [4.029, 9.961, 21.86], [5.837, 9.045, 15.925], [2.271, 7.558, 23.868], [4.026, 4.712, 21.86], [4.021, 3.455, 23.443], [2.139, 6.346, 20.147], [8.951, 1.298, 16.022], [0.469, 7.729, 19.926], [7.521, 7.234, 22.056], [7.694, 6.673, 18.113], [6.35, 2.284, 15.762], [7.519, 4.708, 21.862], [3.897, 7.601, 16.328], [9.103, 0.018, 18.497], [0.556, 2.52, 19.887], [4.023, 7.236, 22.054], [9.268, 0.869, 22.345], [3.993, -0.006, 18.894], [5.689, 1.859, 20.248], [3.291, 5.854, 17.198], [7.506, 9.121, 18.055], [7.52, 9.959, 21.863], [2.006, -0.158, 17.995], [5.77, 4.745, 23.819], [9.329, 8.91, 19.783], [1.166, 0.576, 15.024], [9.267, 1.142, 20.258], [0.519, 9.96, 21.858], [7.556, 2.49, 19.8], [9.273, 7.557, 23.868], [4.19, 8.771, 19.831], [4.024, 8.705, 23.443], [0.518, 1.984, 22.051], [1.911, 5.262, 18.467], [2.291, 3.581, 19.536], [2.118, 1.16, 20.218], [7.392, 4.103, 18.53], [5.772, 6.119, 22.346], [4.021, 1.986, 22.053], [9.27, 6.12, 22.344], [5.771, 9.995, 23.821], [2.272, 9.998, 23.811], [9.358, 3.656, 20.058], [2.268, 2.307, 23.866], [6.007, 6.336, 20.214], [3.864, 2.056, 19.365], [7.655, 1.314, 18.298], [9.271, 2.307, 23.87], [0.302, 6.536, 18.311], [5.062, 9.512, 13.838], [2.726, 9.146, 16.609], [9.691, 9.65, 13.628], [7.902, 2.272, 14.928], [7.569, 4.224, 14.318], [4.13, 4.082, 14.001], [7.119, 7.98, 16.656], [0.523, 2.378, 16.316], [5.61, 5.434, 18.264], [0.316, 1.294, 18.279], [8.575, 8.156, 15.695], [5.602, 5.761, 13.33], [7.649, 1.238, 13.546], [4.172, 2.578, 16.027], [4.538, 9.426, 11.84], [4.632, 3.41, 18.047], [9.717, 3.264, 14.668], [3.73, 0.765, 14.404], [6.055, 6.466, 16.172], [2.764, 1.632, 17.418], [9.193, 6.399, 20.284], [9.069, 0.294, 11.832], [4.193, 7.54, 14.388]]}, "run_times": ["melt and quench of 2 cells with the learned potential PET-MAD, 64 runs (167 atoms): 2,083 to 6,681 s each on 4 vCPUs (AMD EPYC, Intel Xeon).", "r²SCAN relaxation, 128 runs (167 atoms): 107 to 625 s each on 16 vCPUs (AMD EPYC, Intel Xeon).", "HSE06 single point, 4 runs (167 atoms): 434 to 575 s each on 16 vCPUs (AMD EPYC)."]}